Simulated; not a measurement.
{"formula": "ZnCO3", "space_group": "R-3c", "property": "the elastic constants, and the bulk, shear and Young's moduli", "method": {"name": "small strains, starting from the crystal as relaxed in revPBE+D3", "program": "our DFT code", "run_in": "revPBE+D3", "as_run": ["Our DFT code strained the relaxed crystal, in revPBE+D3."], "by_quantity": ["bulk modulus: revPBE+D3, Hill's mean"], "in_general": "The cell is strained slightly along each independent direction, its atoms are relaxed, and the elastic constants are read from the stresses, in the ground state's own method and magnetic order. The moduli are Hill's means for a dense polycrystal at 0 K. They say how a perfect crystal gives at first, and nothing of when it yields or breaks. Our DFT code, VASP or ABINIT gives the forces and stresses, and our own scripts fit the constants to them. Outside our DFT code they also relax the atoms, and they correct VASP's stress for its cutoff."}, "notes": ["Our DFT code strained the relaxed crystal, in revPBE+D3."], "values": {"bulk_modulus_in_GPa": 124, "shear_modulus_in_GPa": 53, "Young's_modulus_in_GPa": 138}, "structure": {"cell": {"a": 4.71, "c": 15.072}, "sites": [["Zn", "6b", 0, 0, 0], ["C", "6a", 0, 0, 0.25], ["O", "18e", 0.2749, 0, 0.25]], "relaxed_in": "revPBE+D3", "starting_structure": "a measured one from the Crystallography Open Database"}, "notes_on_the_results": {"notes": ["Elastic constants in GPa (atoms relaxed under strains of about 1%, x along a and y in the plane of a and b): C₁₁ = 245, C₁₂ = 113, C₁₃ = 76.2, C₃₃ = 146, C₄₄ = 41.8, C₁₄ = 8.0.", "A polycrystal, by Hill's mean: bulk modulus 124 GPa, shear modulus 52.5 GPa, Young's modulus 138 GPa, Poisson's ratio 0.31."]}, "run_times": {"this_calculation": ["Our DFT code, revPBE+D3 relaxation in a fixed cell for the elastic constants, 4 runs (10 atoms, 200 k-points): from 12 s (4 steps) to 15 s (5 steps) on 4 vCPUs (AMD EPYC), summing to 54 s."]}}